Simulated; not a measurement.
{"material": "Ruddlesden–Popper Sr₂TiO₄ with 4 Ca for Sr in 4 formula units, in the lowest arrangement found, stress-free", "wanted": "its permittivity, soft modes and gap, as a capacitor's dielectric", "series": ["Ruddlesden–Popper Sr₂TiO₄ with n times 1 Ca for Sr, in the lowest arrangement found, stress-free: the share changes", "Ruddlesden–Popper Sr₂TiO₄ with 4 M for Sr in 4 formula units, in the lowest arrangement found, stress-free: M changes"], "method": "Plane-wave PAW DFT in VASP 6.6.1 (a patched build, r10), at 0 K and without spin, in a neutral periodic cell, Sr₄Ca₄Ti₄O₁₆. It has a cutoff of 600 eV, mostly the GW potentials, a correction for Pulay stress, and 8 k-points, moved a quarter of a step off Γ. The learned potential PET-MAD relaxed all 10 distinct arrangements of the added and missing atoms. It then searched for distortions from 214 shaken starts, and PBEsol relaxed its lowest 5 minima and went on from the lowest. The arrangements had two searches, of which the second and longer favoured symmetric ones, and replaced the first only if PBEsol put it 3 meV per formula unit lower. As the cell repeats, its added Ca atoms form endless sheets of sites under 4 Å apart. Each functional relaxed the atoms and the lattice itself, and went on downhill wherever a vibration at Γ was unstable, alone or with a strain, whose stiffness was taken from the learned potential. So only distortions with this cell's period were tried. Force constants are by central differences: along all 81 directions in PBEsol, and along the soft and polar ones (19 in r²SCAN+rVV10 and 17 in the LDA) in the others, with PBEsol's between the rest. Optical permittivities and Born charges are by perturbation theory, which VASP doesn't have for meta-GGAs. So each permittivity that is labelled r²SCAN+rVV10 has that functional's structure and forces, but PBEsol's optical part and Born charges on that structure. For fields of 1 MV/cm, the atoms are relaxed at fixed strain under the field's forces on their zero-field Born charges, with the symmetry that the field leaves. Gaps are on a finer mesh through Γ. A hybrid's is for the r²SCAN+rVV10 structure, as PBEsol's gap there plus the hybrid's change from it on a coarse mesh. The dielectric-dependent hybrid is PBE0 with its share of exact exchange set to 1 over PBEsol's mean optical permittivity there.", "definitions": "Permittivities are relative and at fixed strain, for one domain with classical ions at 0 K, and have no part from moving walls, hopping defects or carriers. a, b and c are the conventional axes of the ideal Ruddlesden–Popper structure, as this cell deforms them. Where it shears them, values along a, b and c are along the three perpendicular directions that lie nearest to them. A mean is a third of the trace. A numerical range is for every force constant being 0.1 eV/Å² stiffer or softer, and a permittivity is given as over a value where a direction that carries a dipole is too flat to resolve. The permittivity between two fields is the change in electric displacement over the change in field, each applied to the relaxed cell. An axis's soft mode is the lowest transverse vibration that gives at least a tenth of the ions' permittivity along it, or else the one that gives most. Where several give about a tenth, a slight change in the forces can change which that is. A negative frequency is an imaginary one. A polar distortion is one that allows a polarisation which the ions on their ideal sites wouldn't, and may be only a dopant's off-centring. Shifts are from the nearest ideal sites, less the anions' mean shift. Their polarisation has no part from the electrons, and includes that of the atoms that move around a dopant or vacancy, which isn't ferroelectricity. Space groups hold within 0.012 Å, and coordinations are Hoppe's effective ones. A cell's framework is the bonds of the cations on Ti's sites, up to 1.3 times each one's mean length. The cell counts as its phase while it keeps most of the ideal framework's bonds, gains few others, and keeps roughly its shape, so it may be tilted, distorted, or rebuilt around a dopant.", "known_errors": ["Against measurements, where the first method is judged by marks that were set beforehand. In these checks alone, a cell with any polar distortion counts as having a 1/ε of 0, since none of the measured crystals is ferroelectric.", "1/ε of titanates and KTaO₃ at room temperature, in r²SCAN+rVV10, PBEsol and the LDA: 5 values are off by a mean 46%, 61% and 32%, or with signs −43%, −61% and −12% (mark 20%). That misses. Scored again afterwards, with each polar cell's own permittivity: 5 values are off by a mean 36%, 42% and 32%, or with signs −33%, −41% and −12%.", "1/ε of rutile, titanates and BaZrO₃ under 50 K, in r²SCAN+rVV10, PBEsol and the LDA: 6 values are off by a mean 32%, 49% and 31%, or with signs −27%, −49% and −2.7% (mark 20%). That misses.", "1/ε between undoped oxides or their axes, in r²SCAN+rVV10, PBEsol and the LDA: 20 changes are off by 23%, 24% and 26% of their mean size (mark 50%); the sign is right in 20, 20 and 20 of 20 (mark 80%). That passes. Scored again afterwards, with each polar cell's own permittivity: 20 changes are off by 24%, 26% and 26% of their mean size; the sign is right in 20, 19 and 20 of 20.", "1/ε with doping or alloying, in rutile, perovskites and MgO, where Al in rutile has only a sign, in r²SCAN+rVV10, PBEsol and the LDA: 7 changes are off by 132%, 122% and 136% of their mean size (mark 50%); the sign is right in 8, 5 and 7 of 10 (mark 80%). That misses. Scored again afterwards, with each polar cell's own permittivity: 7 changes are off by 62%, 72% and 63% of their mean size; the sign is right in 8, 6 and 7 of 10.", "Whether a crystal, alloy or strained film is ferroelectric when cold, in r²SCAN+rVV10, PBEsol and the LDA: it's right in 17, 15 and 17 of 19 (mark 80%). That passes.", "SrTiO₃'s permittivity between ±1 MV/cm at room temperature, from a fit that is probably extrapolated, and which of two directions in rutile a field lowers more, in r²SCAN+rVV10, PBEsol and the LDA: 1 value is off by 39%, 54% and 17%, or with signs 39%, 54% and 17% (mark 30%); the sign is right in 1, 1 and 1 of 1 (mark 100%). That misses.", "Undoped oxides' soft modes at room temperature, in r²SCAN+rVV10, PBEsol and the LDA: 11 values are off by a mean 17%, 27% and 15%, or with signs −14%, −27% and −9% (mark 15%). That misses.", "Undoped oxides' lattice constants at room temperature, in r²SCAN+rVV10, PBEsol and the LDA: 12 values are off by a mean 0.2%, 0.3% and 1.2%, or with signs −0.2%, −0.3% and −1.2% (mark 0.5%). That passes.", "Undoped oxides' optical permittivity, which for the first method is PBEsol's on its structure, in r²SCAN+rVV10, PBEsol and the LDA: 7 values are off by a mean 15%, 16% and 15%, or with signs 15%, 16% and 15% (mark 10%). That misses.", "Undoped oxides' gaps, mostly optical ones, in HSE06, the dielectric-dependent hybrid, r²SCAN+rVV10, PBEsol and the LDA: 18 values are off by a mean 8%, 6%, 29%, 42% and 40%, or with signs −2.6%, 3.0%, −29%, −42% and −40% (mark 10%); 11 changes are off by 38%, 20%, 38%, 48% and 43% of their mean size (mark 50%); the sign is right in 10, 11, 10, 9 and 10 of 11 (mark 80%). That passes.", "A ferroelectric cell's permittivity is that of one frozen domain. So a dopant or strain that makes it more polar can lower it here, and yet raise it at room temperature, by bringing the Curie point nearer. No such permittivity has a check against measurements.", "A finer k-mesh moved a soft mode's force constant by up to 0.1 eV/Å² in rutile, anatase and SrTiO₃, which is about 3% of a permittivity of 100, and 30% of one of 1,000. Equivalent axes can differ by as much. Four cases were repeated whole on finer meshes, which moved their gaps by under 1%.", "In the first 63 repeats in Quantum ESPRESSO, with other potentials, PBEsol's 1/ε differed by a median 3%. Soft crystals differed more: KTaO₃'s permittivity was about 330 here and 2,500 there, and BaO's 109 and 75.", "A doped cell is one arrangement, and not an average over them. So the arrangement, and the cell's shape, can decide the sign of a change, and of a trend with the share.", "The learned potential slightly favours polar forms. Of the first 135 cells that were searched again from another seed, two ended lower, by 1 and 4 meV per formula unit. "], "static_permittivity_along_a_b_c": {"r²SCAN+rVV10": [64.2, 64.2, 19.1], "PBEsol": [77.1, 77.1, 19.8], "LDA": [59.2, 59.2, 18.6]}, "mean_static_permittivity": {"r²SCAN+rVV10": 49.2, "PBEsol": 58.0, "LDA": 45.7}, "optical_permittivity_along_a_b_c": {"PBEsol on the r²SCAN+rVV10 structure": [5.14, 5.14, 4.84], "PBEsol": [5.13, 5.13, 4.82], "LDA": [5.15, 5.15, 4.85]}, "along b (the most polarisable axis in PBEsol)": {"static_permittivity's_numerical_range": {"r²SCAN+rVV10": [61.8, 67.3], "PBEsol": [73.2, 82.4], "LDA": [57.0, 61.9]}, "permittivity_between_fields_of_±1_MV_per_cm": {"r²SCAN+rVV10": 62.3, "PBEsol": 73.3, "LDA": 58.0}, "polarisation_gained_in_each_field_uC_per_cm2": {"r²SCAN+rVV10": [5.42, 5.42], "PBEsol": [6.4, 6.4], "LDA": [5.05, 5.05]}, "energy_stored_in_each_field_J_per_cm3": {"r²SCAN+rVV10": [2.66, 2.66], "PBEsol": [3.11, 3.11], "LDA": [2.49, 2.49]}}, "soft_mode_along_a_b_c_per_cm": {"r²SCAN+rVV10": [161, 161, 263], "PBEsol": [147, 147, 181], "LDA": [169, 169, 190]}, "its_share_of_the_ions'_permittivity": {"r²SCAN+rVV10": [0.66, 0.66, 0.14], "PBEsol": [0.64, 0.64, 0.11], "LDA": [0.6, 0.6, 0.12]}, "the_cell's_lowest_and_highest_optical_vibration_per_cm": {"PBEsol": [66, 814]}, "gap_eV": {"r²SCAN+rVV10": 2.49, "PBEsol": 2.11, "LDA": 2.09, "HSE06": 3.62, "dielectric-dependent hybrid": 3.88}, "dielectric-dependent_hybrid's_share_of_exact_exchange": 0.198, "space_group": {"r²SCAN+rVV10": "P-42_1m", "PBEsol": "P-42_1m", "LDA": "P-42_1m"}, "a_b_c_A": {"r²SCAN+rVV10": [3.861, 3.861, 12.106], "PBEsol": [3.864, 3.864, 12.026], "LDA": [3.827, 3.827, 11.896]}, "angles_deg": {"r²SCAN+rVV10": [90.0, 90.0, 90.0], "PBEsol": [90.0, 90.0, 90.0], "LDA": [90.0, 90.0, 90.0]}, "volume_per_formula_unit_A3": {"r²SCAN+rVV10": 90.23, "PBEsol": 89.79, "LDA": 87.12}, "mean_polar_shift_of_Ti_along_a_b_c_A": {"r²SCAN+rVV10": [0.0, 0.0, 0.0], "PBEsol": [0.0, 0.0, 0.0], "LDA": [0.0, 0.0, 0.0]}, "mean_angle_at_the_anions_that_join_octahedra_deg": {"r²SCAN+rVV10": 174.0, "PBEsol": 173.2, "LDA": 173.0}, "what_explains_them_in_r²SCAN+rVV10": {"by_element": {"Ca": {"mean_bond_A": 2.461, "shortest_bond_A": 2.236, "coordination": 6.9, "largest_shift_A": 0.16, "mean_PBEsol_born_charge_along_a_b_c_e": [2.31, 2.31, 2.66]}, "Sr": {"mean_bond_A": 2.648, "shortest_bond_A": 2.468, "coordination": 8.4, "largest_shift_A": 0.01, "mean_PBEsol_born_charge_along_a_b_c_e": [2.39, 2.39, 2.71]}, "Ti": {"mean_bond_A": 1.946, "shortest_bond_A": 1.93, "coordination": 6.0, "largest_shift_A": 0.14, "mean_PBEsol_born_charge_along_a_b_c_e": [6.95, 6.95, 5.21]}, "O": {"largest_shift_A": 0.34, "mean_PBEsol_born_charge_along_a_b_c_e": [-2.91, -2.91, -2.64]}}, "framework's_bonds": {"ideal": 24, "lost": 0, "new": 0}, "valence_edge": {"over_the_mean_potential_at_the_oxygen_cores_eV": 121.81, "elements'_shares": {"O": 0.96}}, "conduction_edge": {"over_the_mean_potential_at_the_oxygen_cores_eV": 124.3, "elements'_shares": {"Ti": 0.94}}}, "changes": {"from": "Ruddlesden–Popper Sr₂TiO₄, stress-free", "1000 over the mean static permittivity": {"r²SCAN+rVV10": 1.5, "PBEsol": 1.8, "LDA": 2.4, "methods_agree_on_the_sign": "yes"}, "the permittivity between fields of ±1 MV/cm along the most polarisable axis": {"r²SCAN+rVV10": -5.1, "PBEsol": -8.8, "LDA": -7.8, "methods_agree_on_the_sign": "yes"}, "the gap, in eV": {"r²SCAN+rVV10": 0.06, "PBEsol": 0.11, "LDA": 0.1, "HSE06": 0.07, "dielectric-dependent hybrid": 0.06, "methods_agree_on_the_sign": "yes"}}, "r²SCAN+rVV10_structure": {"cell_A": [[3.861, 3.861, 0.0], [3.861, -3.861, 0.0], [0.0, 0.0, -12.106]], "fractional_positions": {"Ca": "0.0175 0.5175 0.1489; 0.4825 0.9825 0.1489; 0.9825 0.0175 0.3511; 0.5175 0.4825 0.3511", "Sr": "0.9984 0.4984 0.8574; 0.5016 0.0016 0.8574; 0.0016 0.9984 0.6426; 0.4984 0.5016 0.6426", "Ti": "0.0007 0.5007 0.4888; 0.4993 0.9993 0.4888; 0.9993 0.0007 0.0112; 0.5007 0.4993 0.0112", "O": "0.0183 0.5183 0.6539; 0.9626 0.4626 0.3302; 0.2500 0.2500 0.4885; 0.0374 0.9626 0.1698; 0.9817 0.0183 0.8461; 0.4817 0.9817 0.6539; 0.5374 0.0374 0.3302; 0.2500 0.2500 0.0115; 0.2500 0.7500 0.4721; 0.2500 0.7500 0.9951; 0.7500 0.2500 0.5049; 0.7500 0.7500 0.4885; 0.4626 0.5374 0.1698; 0.5183 0.4817 0.8461; 0.7500 0.7500 0.0115; 0.7500 0.2500 0.0279"}}, "run_times": ["a search with the learned potential PET-MAD (28 atoms): 94 s on 16 vCPUs (Intel Xeon).", "a search with the learned potential PET-MAD (28 atoms): 228 s on 32 vCPUs (AMD EPYC).", "PBEsol relaxation in VASP, 6 runs (28 atoms): 125 to 804 s each on 16 vCPUs (AMD EPYC, Intel Xeon).", "PBEsol forces on displaced atoms in VASP, 2 runs (28 atoms): 838 to 852 s each on 16 vCPUs (Intel Xeon).", "r²SCAN+rVV10 relaxation in VASP (28 atoms): 954 s on 16 vCPUs (AMD EPYC).", "PBEsol permittivity and Born charges by perturbation theory in VASP, 2 runs (28 atoms): 969 to 1,001 s each on 16 vCPUs (AMD EPYC).", "r²SCAN+rVV10 forces on displaced atoms in VASP, 3 runs (28 atoms): 1,014 to 1,128 s each on 16 vCPUs (AMD EPYC).", "r²SCAN+rVV10 relaxation under constant forces in VASP (28 atoms): 852 s on 16 vCPUs (AMD EPYC).", "r²SCAN+rVV10 levels on a fine mesh in VASP (28 atoms): 479 s on 16 vCPUs (Intel Xeon).", "PBEsol relaxation under constant forces in VASP (28 atoms): 204 s on 16 vCPUs (Intel Xeon).", "PBEsol levels on a fine mesh in VASP, 2 runs (28 atoms): 175 to 247 s each on 16 vCPUs (AMD EPYC, Intel Xeon).", "LDA relaxation in VASP (28 atoms): 171 s on 16 vCPUs (AMD EPYC).", "LDA forces on displaced atoms in VASP, 3 runs (28 atoms): 204 to 630 s each on 16 vCPUs (AMD EPYC).", "LDA permittivity and Born charges by perturbation theory in VASP (28 atoms): 973 s on 16 vCPUs (AMD EPYC).", "LDA relaxation under constant forces in VASP (28 atoms): 331 s on 16 vCPUs (AMD EPYC).", "LDA levels on a fine mesh in VASP (28 atoms): 131 s on 16 vCPUs (Intel Xeon).", "HSE06 single point in VASP (28 atoms): 1,222 s on 32 vCPUs (AMD EPYC).", "dielectric-dependent hybrid single point in VASP (28 atoms): 1,157 s on 32 vCPUs (AMD EPYC)."]}